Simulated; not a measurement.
{"formula": "Ba8Pd5Au", "space_group": "I-4", "property": "electric field gradients and quadrupole couplings", "method": {"name": "r²SCAN", "program": "our DFT code", "known_error": "These runs use's own PAW data, which differ from the ground state's."}, "notes": ["The gradients are for atoms at rest. Vzz is the tensor's principal value of largest size. A coupling is the size of eQVzz/h, for the isotope's tabulated quadrupole moment Q (Stone, IAEA, INDC(NDS)-0833, 2021). A site's number counts its element's sites in the structure's order.", "Spin–orbit coupling is left out, which can move the gradients at and beside Au. In our tests it moved some heavy elements' by next to nothing, and Bi's in Bi₂Se₃ by over half."], "caution": "Some of these results are doubtful; see the notes after them.", "structure": {"cell": {"a": 9.887, "c": 9.804}, "sites": [["Ba", "8g", 0.0601, 0.3097, 0.9349], ["Ba", "8g", 0.0653, 0.1825, 0.3158], ["Pd", "2a", 0, 0, 0], ["Pd", "8g", 0.1277, 0.2482, 0.6259], ["Au", "2c", 0, 0.5, 0.25]], "relaxed_in": "r²SCAN", "starting_structure": "a calculated one from the Alexandria database"}, "values": {"sites": {"Ba1": {"Vzz_1e21_V_per_m2": -3.06, "asymmetry": 0.28, "isotope": "137Ba", "quadrupole_coupling_size_MHz": 17.5, "highest_NQR_line_MHz": 8.84}, "Ba2": {"Vzz_1e21_V_per_m2": -3.77, "asymmetry": 0.32, "isotope": "137Ba", "quadrupole_coupling_size_MHz": 21.5, "highest_NQR_line_MHz": 10.9}, "Pd1": {"Vzz_1e21_V_per_m2": -4.57, "asymmetry": 0.0, "isotope": "105Pd", "quadrupole_coupling_size_MHz": 73.0, "highest_NQR_line_MHz": 21.9}, "Pd2": {"Vzz_1e21_V_per_m2": -5.16, "asymmetry": 0.24, "isotope": "105Pd", "quadrupole_coupling_size_MHz": 82.3, "highest_NQR_line_MHz": 24.4}, "Au": {"Vzz_1e21_V_per_m2": -12.5, "asymmetry": 0.0, "Vzz_axis": "along c", "isotope": "197Au", "quadrupole_coupling_size_MHz": 165, "highest_NQR_line_MHz": 82.4}}}, "ground_state": {"method": "r²SCAN", "program": "our DFT code", "energy_above_hull_meV_per_atom": 17, "magnetic_order": "none"}, "notes_on_the_results": {"notes": ["By Löwdin's projections in our DFT code, Au's d orbitals hold 9.71 electrons, and dxy + dx²−y² − (dxz + dyz)/2 − dz² is −0.02, with z along the axis of Vzz. These counts move charge from anions to cations, so they compare only between sites with like neighbours, and to about 0.03 electron. A positive imbalance makes Vzz more positive, but uneven p orbitals, which aren't counted, often outweigh it.", "The gradient at Pd1 and Pd2 is what is left of large parts that cancel. In our repeats of gradients over 0.3 × 10²¹ V/m² that passed our other checks, our DFT code's and VASP's sizes differed by over a quarter at 3 of 36 sites of Pd.", "The gradient at Au is less sure than the known error says. Those of linear gold(I) were 11 to 38% too small, and those of square-planar gold(III) up to 1.9 mm/s off, most of all where the measured one is near zero.", "At Ba1, Ba2, Pd1 and Pd2, a coarser mesh of k-points may change the gradient by up to a quarter, or by 0.04 × 10²¹ V/m² where it is small."]}, "run_times": {"this_property": ["Our DFT code, r²SCAN single point with electric field gradients (14 atoms, 500 k-points): 2.6 min on 4 vCPUs (Intel Xeon).", "Our DFT code, r²SCAN single point with electric field gradients on a coarser k-mesh as a check (14 atoms, 192 k-points): 2.0 min on 4 vCPUs (Intel Xeon).", "Our DFT code, r²SCAN single point (14 atoms, 192 k-points): 16 s on 16 vCPUs (AMD EPYC).", "Together these used 23 vCPU-minutes."]}}